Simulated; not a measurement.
{"formula": "SrSn2O3", "space_group": "Pcca", "property": "spin–orbit splittings at the band edges", "method": {"name": "r²SCAN with spin–orbit coupling", "program": "dft", "known_error": "In our tests on 11 semiconductors with no atom heavier than tellurium, r²SCAN's split-off energies were typically 5% under the measured ones (in Carrier and Wei, arXiv:cond-mat/0403409), while its gaps are usually too narrow, and its spin splittings have had only one test against measurement (Sakano et al., arXiv:1205.3005)."}, "notes": ["The bands, and so the gap, were made self-consistent with spin–orbit coupling, with no atom moved.", "The crystal has an inversion, which with time reversal keeps every level twofold, so no band's spins are split.", "Coordinates of k are in the reciprocal axes of the conventional cell.", "The remaining notes are on the crystal's structure and ground state.", "The gap in r²SCAN+rVV10 is typically 20 to 30% too narrow, by our tests."], "values": {"r²SCAN_gap_without_the_coupling_eV": 2.34, "r²SCAN_gap_with_the_coupling_eV": 2.34, "valence_top_at": "Γ", "conduction_bottom_at": "near k = (0.42, 0, 0)", "valence_spin_splitting_meV": 0, "valence_spin_splitting_coefficient_α_eV_Å": 0, "conduction_spin_splitting_meV": 0, "conduction_spin_splitting_coefficient_α_eV_Å": 0}, "structure": {"cell": {"a": 5.686, "b": 9.64, "c": 9.831}, "sites": [["Sr", "4d", 0.25, 0, 0.1241], ["Sn", "8f", 0.1326, 0.2878, 0.4097], ["O", "4c", 0, 0.164, 0.25], ["O", "8f", 0.0722, 0.1637, 0.9511]], "relaxed_in": "r²SCAN+rVV10", "starting_structure": "a calculated one from the Open Quantum Materials Database"}, "ground_state": {"method": "r²SCAN+rVV10", "program": "dft", "energy_above_hull_meV_per_atom": 139, "magnetic_order": "none"}, "notes_on_the_results": {"notes": ["Without the coupling, neither edge is a threefold level that lies clear of the other bands, so no split-off energy is given."]}, "run_times": {"this_property": ["r²SCAN single point, 2 runs (24 atoms): 9 s (16 k-points) and 24 s (72 k-points) on 4 vCPUs (AMD EPYC 9R45).", "r²SCAN single point with band energies, 3 runs (24 atoms, 16 k-points): from 20 s (bands at 10 k-points) to 46 s (bands at 25 k-points) on 4 vCPUs (Intel Xeon Platinum 8488C), summing to 1.8 min.", "r²SCAN+SOC single point with band energies (24 atoms, 16 k-points, with a search for the band edges over many further k-points): 22 s on 16 vCPUs (AMD EPYC).", "Together these used 15 vCPU-minutes."]}}